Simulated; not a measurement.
{"material": "amorphous Zr₂Al₂O₇", "defect": "interstitial Na", "method": "These results are calculated by density functional theory, in the hybrid HSE06 unless a key names another functional. The film is modelled by 6 periodic cells, with no surface, which were chosen from 8 for a low energy and a wide gap. First the learned potential PET-MAD-S 1.6 quenched them from the melt at about 60 K/ps, with springs to keep hot anions from pairing. r²SCAN then aged each by keeping whichever of over 100 local disturbances lowered it, and r²SCAN+rVV10 relaxed it to zero stress. Plain r²SCAN then relaxed its atoms once more. Each site is a random hollow of a cell. The film only relaxes about the defect, and isn't melted or annealed with it, so an impurity that was there during growth may be bonded otherwise. The search can move the defect by a bond or more, and to another place at each charge. Our plane-wave PAW DFT code relaxed each charge at fixed volume and spin, first in r²SCAN (500 eV) from distorted starts and from the neighbouring charges' structures, and then in HSE06 (450 eV) from the best of those, at Γ. Spin–orbit coupling and zero-point motion are left out. Charged cells have Kumagai and Oba's correction, and vertical levels that of Gake et al., both in our own code, with the film's dielectric constants from perturbation theory in r²SCAN, at Γ in one to three of its cells.", "known_error": "In our tests, mostly on vacancies, H and main-group guests in oxides and nitrides, a site's thermodynamic level in HSE06 moved by 0.05 eV in VASP at the same structures (root mean square), by 0.2 in a cell four times as large, and by 0.2 with 60% more starts, which moved a mean of six sites by 0.1. Most hardly moved, and a few by 1 eV or more. Those starts moved HSE06's vertical levels by 0.4 eV, and formation energies in both HSE06 and r²SCAN by 0.2, apart from two sites in Si₃N₄. Where we compared them, HSE06's gaps of such cells lay from about 1.5 eV under measured ones (SiO₂ and AlN) to about 1 over (Nb₂O₅), so whether a level near an edge is in a real film's gap isn't settled.", "check_against_measurements": "In HSE06, eleven vertical levels in amorphous oxides were 0.9 eV from measured absorption, photoemission and detrapping energies (root mean square), which misses our bar of 0.6, though an absorption also has the attraction that these leave out. The error in a change was 1.2 eV, against 2.1 for predicting none. HSE06's thermodynamic levels in two silicate glasses failed against redox potentials in melts: under 80% of pairs were in order, and changes were worse than predicting none. A melt compensates each charge and these cells don't, and the errors follow the defect's charge, by about 1 eV for each unit.", "definitions": "A level is the Fermi level at which two relaxed charges are equal in energy, whatever barrier lies between them. A vertical level keeps the atoms of its first charge, and has no attraction between electron and hole. Each method's edges are its own highest filled and lowest empty levels of the same cell with nothing added. They can be tail states, and they and the film's own traps can lie on the miscoordinated atoms that a fast quench leaves. U is the level at which a charge gains an electron less that at which it loses one. It is given only at sites where every carrier is on or beside the defect, and the spin on the Na changes in both steps with no bond between anions made or broken, so its mean needn't be the difference of the mean levels. A carrier counts as spread if under about half of it lies in a sphere of 15 atoms' volume. So small a cell can't hold a shallow, hydrogen-like state. A state with no unpaired electron is spin-restricted. Each method has its own state of each charge, which is the lowest that it found, except that one with a spread carrier has to be 0.7 eV lower to count, and one with a carrier trapped elsewhere 0.5 eV. Charges that weren't tried can be lower, as the film itself can trap further carriers. A bond is any contact within 0.45 Å of the covalent radii's sum that no third atom bridges at over 80°. Formation energies have the Fermi level at the method's own valence edge, and exchange atoms with bcc Na. They leave out what the glass itself gained, where undoing the defect shows a gain. If the Na held all the change, its formal valence would be the charge. An atom's spin or share is that in its Voronoi cell.", "charges_tried": ["+1", "0"], "site": "5 of 6", "place_angstrom": [9.71, 6.65, 8.65], "the_host_cells_atoms_by_number_of_bonds_in_r2scan": {"Al": {"4": 6, "5": 8, "6": 6}, "O": {"2": 1, "3": 45, "4": 22, "5": 2}, "Zr": {"5": 1, "6": 5, "7": 12, "8": 2}}, "structure_before_relaxing_made_from_the_r2scan_host": {"lattice_angstrom": [[10.869, -0.009, 0.049], [-0.009, 10.993, -0.006], [0.049, -0.006, 10.431]], "positions_angstrom": {"Al1": [4.54, 2.2, 2.85], "Al2": [7.23, 6.58, 1.4], "Al3": [8.77, 4.85, 7.53], "Al4": [7.01, 7.08, 8.87], "Al5": [2.07, 6.8, 0.19], "Al6": [7.71, 7.57, 6.02], "Al7": [2.4, 2.73, 5.15], "Al8": [10.61, 6.17, 1.85], "Al9": [3.78, 3.19, 8.09], "Al10": [0.81, 1.35, 6.95], "Al11": [2.2, 9.69, 9.17], "Al12": [6.32, 4.21, 2.94], "Al13": [1.89, 7.08, 7.37], "Al14": [0.9, 4.27, 7.18], "Al15": [6.48, 4.08, 9.86], "Al16": [10.73, 0.27, 9.33], "Al17": [2.63, 1.6, 0.32], "Al18": [9.0, 5.16, 4.29], "Al19": [6.86, 0.26, 3.56], "Al20": [4.09, 6.06, 8.89], "O21": [10.3, 10.08, 3.22], "O22": [1.22, 5.75, 6.29], "O23": [7.69, 0.36, 1.95], "O24": [5.91, 7.18, 5.48], "O25": [10.47, 1.78, 8.33], "O26": [1.42, 1.98, 3.73], "O27": [4.53, 3.98, 2.56], "O28": [4.63, 10.39, 7.67], "O29": [9.18, 8.86, 5.87], "O30": [0.25, 7.78, 7.9], "O31": [10.21, 2.39, 2.43], "O32": [8.55, 1.32, 4.14], "O33": [1.42, 8.1, 5.55], "O34": [4.32, 8.1, 2.23], "O35": [5.29, 10.44, 3.0], "O36": [7.63, 3.9, 8.44], "O37": [5.32, 7.36, 8.68], "O38": [1.88, 6.07, 2.02], "O39": [0.51, 9.73, 10.02], "O40": [10.82, 4.63, 1.04], "O41": [3.54, 6.63, 4.18], "O42": [6.42, 0.64, 5.35], "O43": [9.19, 2.91, 10.43], "O44": [3.74, 6.48, 6.97], "O45": [0.26, 7.19, 0.34], "O46": [8.87, 6.48, 2.0], "O47": [2.47, 8.55, 0.35], "O48": [7.41, 9.53, 4.18], "O49": [6.85, 8.86, 7.02], "O50": [2.08, 10.28, 2.38], "O51": [0.95, 1.31, 10.34], "O52": [6.52, 2.17, 9.91], "O53": [3.2, 10.86, 10.04], "O54": [3.78, 2.18, 9.52], "O55": [10.35, 4.6, 8.26], "O56": [3.42, 3.81, 6.41], "O57": [3.84, 1.22, 1.6], "O58": [3.95, 1.98, 4.45], "O59": [6.32, 2.14, 3.16], "O60": [8.75, 4.31, 5.85], "O61": [2.49, 1.23, 6.31], "O62": [0.74, 2.95, 6.05], "O63": [5.01, 1.94, 7.36], "O64": [8.09, 3.92, 3.42], "O65": [10.67, 5.2, 3.64], "O66": [2.02, 3.2, 0.94], "O67": [2.32, 4.39, 4.16], "O68": [6.96, 5.92, 10.2], "O69": [0.12, 7.64, 2.97], "O70": [9.61, 9.98, 8.11], "O71": [7.2, 0.06, 8.56], "O72": [9.12, 0.4, 10.19], "O73": [4.91, 4.48, 8.81], "O74": [3.83, 6.16, 0.27], "O75": [8.26, 1.65, 6.8], "O76": [1.89, 3.52, 8.45], "O77": [9.44, 9.06, 1.13], "O78": [2.25, 6.23, 8.94], "O79": [1.17, 10.76, 7.96], "O80": [8.04, 6.51, 7.5], "O81": [5.61, 10.26, 0.19], "O82": [6.89, 3.91, 1.23], "O83": [6.0, 4.2, 4.88], "O84": [10.73, 0.31, 5.83], "O85": [6.07, 6.02, 2.65], "O86": [2.76, 8.61, 7.89], "O87": [4.41, 9.47, 5.24], "O88": [7.09, 8.33, 1.95], "O89": [8.47, 6.82, 4.56], "O90": [7.97, 8.31, 9.63], "Zr91": [5.14, 0.71, 9.17], "Zr92": [10.55, 0.92, 3.88], "Zr93": [4.37, 0.57, 5.95], "Zr94": [3.9, 10.02, 1.46], "Zr95": [7.96, 10.5, 6.7], "Zr96": [8.28, 1.89, 8.83], "Zr97": [4.37, 5.26, 5.45], "Zr98": [0.68, 9.19, 1.63], "Zr99": [0.15, 9.37, 6.51], "Zr100": [9.99, 8.29, 9.5], "Zr101": [1.05, 3.66, 2.59], "Zr102": [7.61, 10.09, 0.36], "Zr103": [0.35, 3.29, 9.92], "Zr104": [8.88, 8.44, 3.13], "Zr105": [4.71, 8.46, 6.99], "Zr106": [7.42, 2.65, 5.23], "Zr107": [8.27, 2.4, 1.75], "Zr108": [3.98, 5.94, 2.19], "Zr109": [5.53, 8.5, 3.76], "Zr110": [1.43, 6.46, 4.34], "Na111": [9.71, 6.65, 8.65]}}, "gap_in_hse06_ev": 4.98, "gap_in_r2scan_ev": 3.8, "levels": [{"charges": "+1/0", "above_valence_edge_in_hse06_ev": 4.21, "below_conduction_edge_in_hse06_ev": 0.77, "above_valence_edge_in_r2scan_ev": 3.4, "notes_on_hse06": ["Here the spin changes on the atoms beside the Na, and hardly on the Na itself."]}], "vertical_levels": [{"from_charge": "0", "to_charge": "+1", "above_valence_edge_in_hse06_ev": 3.16, "below_conduction_edge_in_hse06_ev": 1.82}], "states_in_hse06": [{"charge": "+1", "unpaired_electrons": 0, "lowest_of_the_charges_tried_at_fermi_levels": "below 4.21 eV", "formation_energy_in_r2scan_ev": -3.33, "correction_included_in_hse06_ev": 0.23, "bonds_of_the_added_Na": "O at 2.19, O at 2.22, O at 2.26, O at 2.44, O at 2.50, O at 2.50, O at 2.63 Å", "unpaired_electrons_tried_in_either_method": [0], "starts": {"HSE06": 1, "r²SCAN": 6}, "largest_force_ev_per_angstrom": 0.022, "relaxed_positions_of_atoms_that_moved_over_0.15_angstrom": {"Na111": [9.0, 5.02, 10.37]}}, {"charge": "0", "unpaired_electrons": 1, "carriers": "on or beside the defect", "lowest_of_the_charges_tried_at_fermi_levels": "above 4.21 eV", "formation_energy_in_r2scan_ev": 0.07, "bonds_of_the_added_Na": "O at 2.21, O at 2.23, O at 2.29, O at 2.44, O at 2.46, O at 2.53, O at 2.76, Zr at 3.38 Å", "atoms_with_most_spin": [{"atom": "Zr100", "spin": 0.59, "from_the_added_atom_angstrom": 3.4, "bonds": "O at 2.02, O at 2.05, O at 2.14, O at 2.19, O at 2.26, O at 2.34, Na at 3.38 Å"}], "unpaired_electrons_tried_in_either_method": [1], "starts": {"HSE06": 1, "r²SCAN": 13}, "largest_force_ev_per_angstrom": 0.012, "relaxed_positions_of_atoms_that_moved_over_0.15_angstrom": {"Na111": [9.07, 5.1, 10.32]}}]}